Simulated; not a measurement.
{"formula": "Sc2(TeO3)3", "space_group": "P2_1/c", "property": "effective masses", "method": {"name": "r²SCAN without spin–orbit coupling or phonons, as the bare bands' conductivity masses, averaged over each edge's carriers at 300 K", "program": "The DFT code and BoltzTraP2 26.3.1"}, "notes": ["A carrier's mass is the harmonic mean over directions.", "The distance to the next band is the least at one k-point, among the states within 0.1 eV of the edge.", "Spin–orbit coupling on its heavy atoms can change the masses markedly.", "Values are capped at 50 mₑ. A heavier mass is only rough, and the interpolation's noise can make it far too light.", "Coordinates of k are in the reciprocal axes of the conventional cell.", "The remaining notes are on the crystal's structure and ground state.", "A real form can lie above another if it is made at high pressure or temperature. DFT can also misrank two forms, as r²SCAN puts rutile above anatase, and hcp Co above bcc.", "The gap in r²SCAN is typically 20 to 30% too narrow, by our tests."], "caution": "Some of these results are doubtful; see the notes after them.", "structure": {"cell": {"a": 5.261, "b": 24.396, "c": 7.401, "beta": 116.54}, "sites": [["Sc", "4e", 0.1213, 0.16, 0.129], ["Sc", "4e", 0.1653, 0.0291, 0.3643], ["Te", "4e", 0.2211, 0.6164, 0.0203], ["Te", "4e", 0.4445, 0.5642, 0.6024], ["Te", "4e", 0.5088, 0.2235, 0.8397], ["O", "4e", 0.0405, 0.5468, 0.9462], ["O", "4e", 0.0584, 0.619, 0.1994], ["O", "4e", 0.1423, 0.7257, 0.4302], ["O", "4e", 0.1855, 0.6158, 0.6121], ["O", "4e", 0.1889, 0.5165, 0.4083], ["O", "4e", 0.3053, 0.184, 0.9486], ["O", "4e", 0.4162, 0.0908, 0.2916], ["O", "4e", 0.421, 0.2034, 0.3708], ["O", "4e", 0.4651, 0.5277, 0.8363]], "relaxed_in": "r²SCAN", "starting_structure": "a measured one from the Crystallography Open Database"}, "values": {"electron_mass_mₑ": 4.1, "electron_masses_by_direction_mₑ": {"at 11° from the normal to the ab plane": 2.2, "at 11° from a": 3.9, "along b": "over 50"}, "electron_density_of_states_mass_mₑ": 4.7, "effective_density_of_conduction_states_at_300_K_per_cm3": 2.6e+20, "conduction_bottom_at": "zone-boundary point k = (0.5, 0, −0.5)", "distance_to_the_next_conduction_band_eV": 0.0, "hole_mass_mₑ": 6.9, "hole_masses_by_direction_mₑ": {"at 10° from the normal to the ab plane": 4.2, "along b": 7.5, "at 10° from a": 16}, "hole_density_of_states_mass_mₑ": 9.1, "effective_density_of_valence_states_at_300_K_per_cm3": 6.8e+20, "valence_top_at": "zone-boundary point k = (0.5, 0, 0)", "distance_to_the_next_valence_band_eV": 0.0}, "ground_state": {"method": "r²SCAN", "program": "dft", "energy_above_hull_meV_per_atom": 7, "magnetic_order": "none"}, "notes_on_the_results": {"notes": ["Electrons, whose edge lies at the zone-boundary point k = (0.5, 0, −0.5): 2.19 mₑ at 11° from the normal to the ab plane, 3.90 at 11° from a and 83 along b, with a harmonic mean of 4.14. Their density-of-states mass, with all bands and valleys, is 4.73 mₑ. Two bands meet at the edge.", "The remaining notes are on the crystal's structure and ground state.", "The crystal lies 7 meV per atom above another structure of this formula, one built by analogy with a form of In₂Te₃O₉, in space group Pnma."], "on_the_method": {"known_error": "We have no test on bands as narrow as its electrons' and holes', whose masses depend strongly on the functional, and whose real carriers often hop as small polarons."}}, "run_times": {"this_property": ["r²SCAN single point with band energies, 7 runs (56 atoms, 15 k-points): from 15 s (bands at 2 k-points) to 4.9 min (bands at 320 k-points) on 16 vCPUs, summing to 20 min.", "BoltzTraP2, band interpolation and Boltzmann transport (56 atoms, 14 bands, 503 irreducible k-points): 12 s on 4 vCPUs (AMD EPYC).", "Together these used 5.4 vCPU-hours."]}}